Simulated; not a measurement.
{"material": "amorphous SiO₂/largely crystalline HfO₂ with an oxide layer of Y", "family": "dipole layers between amorphous silica and largely crystalline hafnia", "design": {"dopant": "Y", "codopant": null, "share": 50}, "added_cations_1e14_per_cm2": {"Y": 7.26}, "method": "Learned potentials made this structure. NEP89 quenched the two films, and PET-MAD relaxed them, and then, with every mass set to 25 u, melted the middle of the stack at 5000 K, held it at 3200 K for 4.5 ps, cooled it to 1400 K in 9 ps and then to 100 K, and relaxed it. r²SCAN at 500 eV (PAW, Γ point, dipole correction) then relaxed it for up to 12 steps, towards 0.12 eV/Å. Atoms tagged 0 stayed where the potentials put them, and those tagged 2 moved as one body. The undoped stacks' and crystalline oxides' values were calculated beforehand in the DFT code, with the same PAW files. A threshold shift is the vacuum step of a blank, which is the same stack with a layer of HfO₂, less this stack's.", "check_against_measurements": "This method missed its check: for six elements, differences between mean shifts were 0.32 V off, where 0.25 was allowed and predicting no change gives 0.44. That supports a large change's direction, and not its size. The other quantities are unchecked. Measured with Y alone, in other stacks: −0.14 V for 0.1 nm of its oxide, and −0.22 V for 0.7 nm (Zheng et al., IEEE Transactions on Electron Devices, 2022).", "limits": "There is no silicon channel, gate metal or fixed charge, and the layer was put at the interface by hand. The potentials have no explicit long-range electrostatics. PET-MAD's energies favour large dipoles more than r²SCAN's do, so it probably exaggerates differences between layers. The slab's free faces can set its gap. The melt's height is fixed by an assumed volume for each oxide, which the added thickness mostly repeats.", "note": "This is one small glass. Its step scatters from glass to glass by 0.6 to 1.2 V, depending on the layer, so only the mean of many is a prediction. A state's shares are as the DFT code divides it among the atoms, and another division would give other shares.", "zero_of_the_shifts": "The blank only adds HfO₂ to HfO₂, which should shift nothing, yet its vacuum step lies 0.26 ± 0.05 V from that of the stack with no layer, for an unknown cause. So the zero of these shifts is unsure by about that much, and those from the blank were mostly more negative than the measured ones.", "threshold_shift_of_all_cells_V": {"mean": -0.468, "standard_error": 0.07, "cells": 128, "mean_from_the_stack_with_no_layer": -0.203}, "r2SCAN": {"vacuum_step_hafnia_less_silica_eV": -1.455, "slab_gap_eV": 4.485, "highest_filled_state_shares": {"O": 0.95, "Si": 0.0, "Hf": 0.04, "Y": 0.0}, "lowest_empty_state_shares": {"O": 0.39, "Si": 0.0, "Hf": 0.61, "Y": 0.0}, "threshold_shift_V": -0.171, "largest_force_left_eV_per_angstrom": 0.117, "dopants": {"Y": {"effective_coordination_number": 4.91, "oxygen_bond_angstrom": 2.245, "share_of_its_oxygens_on_Si": 0.5, "share_of_its_oxygens_on_Hf": 0.46}}, "Si_O_Si_bridges": 42, "oxygens_on_one_Si": 12, "O_O_bonds": 0}, "structure_from_the_learned_potentials": {"cell_angstrom": [10.5, 10.5, 29.0], "elements": "O Si O O O O O O O O O O O Si Si Si O O Si Si O O O O Si Si O Si Si O Si O Si O O O O Si O Si Si O O O Si O O O O O Si O O O O O O O Si O Si O Si O O Si Si Si Si O O O O Hf O O O Hf O O O Hf O O Hf O O Hf Hf O O Hf O O O O Hf O O O O Hf Hf O Hf O Hf Hf O Hf O O O Hf O O Hf O O Hf O O O Hf Hf O Hf O O O O Hf Hf O O Hf O O O O O Hf O O O Y O O Y O O Y O Y Y O Y O O O Y O Y O", "tags": "10011000111011110011001000001110011011000111110101101001111000011100110012112122211122112221111112212122222121121222112122112111221221122111222111111111111111111111", "positions_angstrom": [[7.454, 8.876, 12.725], [8.002, 7.991, 6.07], [7.133, 3.147, 7.441], [8.14, 6.284, 9.413], [0.092, 1.678, 10.412], [8.863, 3.274, 5.533], [6.727, 7.056, 5.683], [1.797, 2.548, 8.52], [0.878, 8.013, 12.165], [1.858, 6.319, 13.858], [1.468, 5.782, 11.002], [3.029, 1.208, 6.606], [9.084, 0.42, 12.123], [8.362, 10.072, 13.308], [0.038, 1.13, 11.941], [4.161, 3.211, 13.55], [7.755, 9.486, 5.408], [6.931, 1.698, 5.184], [3.604, 2.426, 10.826], [5.279, 5.54, 11.675], [6.109, 5.636, 7.816], [7.339, 0.576, 7.544], [1.313, 0.097, 8.625], [2.779, 5.827, 8.421], [5.842, 5.8, 6.229], [6.678, 1.872, 8.311], [9.803, 2.257, 7.988], [6.895, 0.259, 5.985], [2.827, 10.21, 9.207], [7.964, 3.213, 14.724], [7.037, 2.256, 13.858], [10.271, 7.116, 8.201], [10.006, 3.238, 6.67], [3.223, 1.014, 10.118], [5.175, 2.644, 10.7], [5.298, 10.439, 5.988], [2.987, 3.816, 10.27], [6.435, 1.706, 11.087], [10.113, 4.796, 7.116], [2.876, 5.554, 6.822], [8.895, 7.682, 8.859], [7.339, 1.852, 9.76], [7.226, 2.491, 12.28], [3.34, 2.325, 12.447], [0.984, 6.391, 12.472], [1.26, 0.036, 12.077], [8.03, 8.326, 7.654], [6.185, 5.03, 10.415], [1.516, 6.285, 6.237], [6.136, 6.704, 12.386], [2.006, 9.132, 11.79], [4.183, 9.732, 8.153], [5.925, 0.246, 11.438], [0.881, 2.665, 6.021], [4.234, 6.1, 6.098], [9.099, 8.45, 10.229], [4.834, 4.492, 12.827], [5.983, 7.628, 9.794], [2.762, 5.411, 10.062], [3.01, 3.944, 6.628], [10.464, 6.344, 6.777], [6.355, 4.455, 5.413], [4.367, 0.51, 7.191], [7.404, 0.67, 14.241], [2.66, 8.994, 10.274], [6.496, 6.193, 9.285], [2.219, 2.569, 6.94], [7.271, 3.165, 5.828], [0.535, 1.584, 8.888], [3.946, 6.167, 10.93], [9.401, 7.14, 5.771], [5.075, 1.674, 8.094], [2.492, 9.506, 18.678], [9.197, 10.015, 23.388], [0.43, 9.903, 19.975], [0.242, 2.319, 12.985], [5.696, 8.551, 21.995], [9.226, 5.842, 19.615], [2.197, 0.774, 21.808], [2.197, 3.3, 21.997], [7.447, 0.808, 23.764], [7.535, 8.467, 18.291], [3.104, 3.587, 14.71], [5.815, 7.181, 18.127], [7.446, 7.433, 22.285], [3.945, 6.059, 23.756], [0.538, 4.613, 16.106], [4.046, 3.155, 18.418], [2.197, 10.016, 23.39], [3.948, 8.867, 23.816], [9.195, 0.769, 21.805], [5.855, 0.567, 19.672], [7.487, 1.935, 20.202], [8.977, 4.474, 17.95], [0.459, 7.121, 20.152], [5.086, 9.791, 18.3], [7.512, 3.25, 18.577], [3.947, 0.809, 23.76], [2.197, 8.55, 21.997], [7.274, 9.603, 16.647], [5.697, 6.026, 21.803], [2.183, 5.693, 19.656], [3.946, 2.184, 22.289], [9.196, 3.294, 22.0], [5.697, 4.768, 23.385], [7.444, 3.619, 23.815], [3.945, 7.435, 22.286], [0.256, 3.388, 17.715], [7.446, 8.867, 23.812], [3.898, 8.104, 18.113], [2.566, 4.383, 17.832], [0.448, 3.616, 23.815], [7.46, 7.162, 20.132], [5.698, 10.018, 23.388], [9.198, 8.546, 21.997], [0.444, 6.057, 23.765], [9.254, 0.607, 19.713], [3.947, 7.206, 20.007], [9.2, 6.018, 21.804], [1.989, 0.707, 19.688], [2.191, 6.023, 21.806], [3.947, 3.618, 23.814], [0.478, 4.615, 19.464], [0.554, 8.516, 18.43], [0.446, 7.429, 22.29], [0.133, 2.064, 15.918], [5.744, 5.811, 19.68], [9.34, 9.73, 18.178], [0.447, 8.866, 23.816], [7.446, 6.06, 23.756], [3.282, 8.915, 12.759], [2.196, 4.767, 23.388], [7.446, 2.182, 22.29], [9.22, 7.261, 18.164], [5.742, 4.278, 18.174], [0.447, 2.181, 22.289], [5.696, 3.301, 21.994], [2.021, 6.968, 18.089], [1.85, 1.894, 18.053], [0.376, 1.91, 20.204], [5.699, 0.775, 21.808], [9.197, 4.766, 23.388], [0.444, 0.806, 23.76], [9.155, 1.925, 18.119], [3.956, 4.644, 19.971], [10.009, 3.76, 14.338], [3.52, 10.371, 15.417], [7.449, 9.871, 19.791], [2.314, 8.676, 14.875], [4.168, 2.153, 16.736], [3.963, 1.678, 19.964], [9.416, 0.107, 16.19], [9.493, 9.58, 14.319], [8.368, 7.125, 11.753], [2.336, 1.627, 15.807], [9.976, 5.82, 12.768], [5.346, 8.711, 11.588], [5.42, 2.333, 14.215], [3.566, 7.495, 16.159], [7.487, 4.658, 20.014], [5.504, 0.422, 16.251], [6.225, 1.675, 18.06], [2.506, 5.469, 15.872], [0.812, 9.258, 16.473]]}, "structure_after_r2SCAN": {"cell_angstrom": [10.5, 10.5, 29.0], "elements": "O Si O O O O O O O O O O O Si Si Si O O Si Si O O O O Si Si O Si Si O Si O Si O O O O Si O Si Si O O O Si O O O O O Si O O O O O O O Si O Si O Si O O Si Si Si Si O O O O Hf O O O Hf O O O Hf O O Hf O O Hf Hf O O Hf O O O O Hf O O O O Hf Hf O Hf O Hf Hf O Hf O O O Hf O O Hf O O Hf O O O Hf Hf O Hf O O O O Hf Hf O O Hf O O O O O Hf O O O Y O O Y O O Y O Y Y O Y O O O Y O Y O", "tags": "10011000111011110011001000001110011011000111110101101001111000011100110012112122211122112221111112212122222121121222112122112111221221122111222111111111111111111111", "positions_angstrom": [[7.404, 8.823, 12.622], [8.002, 7.991, 6.07], [7.133, 3.147, 7.441], [8.146, 6.269, 9.39], [0.105, 1.626, 10.362], [8.863, 3.274, 5.533], [6.727, 7.056, 5.683], [1.797, 2.548, 8.52], [0.86, 7.87, 12.08], [1.841, 6.146, 13.73], [1.426, 5.64, 10.919], [3.029, 1.208, 6.606], [9.028, 0.394, 11.993], [8.341, 10.007, 13.163], [0.019, 1.034, 11.861], [4.184, 3.123, 13.468], [7.755, 9.486, 5.408], [6.931, 1.698, 5.184], [3.63, 2.355, 10.768], [5.246, 5.515, 11.654], [6.109, 5.636, 7.816], [7.339, 0.576, 7.544], [1.296, 0.094, 8.528], [2.779, 5.827, 8.421], [5.842, 5.8, 6.229], [6.678, 1.872, 8.311], [9.803, 2.257, 7.988], [6.895, 0.259, 5.985], [2.787, 10.171, 9.137], [7.96, 3.12, 14.716], [7.054, 2.187, 13.812], [10.271, 7.116, 8.201], [10.006, 3.238, 6.67], [3.21, 0.941, 10.081], [5.201, 2.59, 10.662], [5.298, 10.439, 5.988], [3.039, 3.757, 10.222], [6.476, 1.683, 11.066], [10.113, 4.796, 7.116], [2.876, 5.554, 6.822], [8.895, 7.682, 8.859], [7.373, 1.84, 9.741], [7.268, 2.486, 12.248], [3.358, 2.226, 12.381], [0.944, 6.248, 12.372], [1.194, -0.105, 11.995], [8.03, 8.326, 7.654], [6.185, 5.023, 10.409], [1.516, 6.285, 6.237], [6.079, 6.685, 12.374], [1.941, 9.01, 11.644], [4.183, 9.732, 8.153], [5.958, 0.238, 11.445], [0.881, 2.665, 6.021], [4.234, 6.1, 6.098], [9.091, 8.414, 10.248], [4.821, 4.435, 12.78], [5.99, 7.609, 9.767], [2.761, 5.342, 10.025], [3.01, 3.944, 6.628], [10.464, 6.344, 6.777], [6.355, 4.455, 5.413], [4.367, 0.51, 7.191], [7.428, 0.589, 14.151], [2.525, 8.906, 10.114], [6.507, 6.174, 9.277], [2.219, 2.569, 6.94], [7.271, 3.165, 5.828], [0.537, 1.564, 8.844], [3.91, 6.121, 10.908], [9.401, 7.14, 5.771], [5.075, 1.674, 8.094], [2.542, 9.172, 18.426], [9.244, 9.685, 23.092], [0.477, 9.593, 19.69], [0.271, 2.194, 12.919], [5.744, 8.221, 21.698], [9.266, 5.523, 19.325], [2.244, 0.444, 21.512], [2.245, 2.97, 21.7], [7.494, 0.478, 23.468], [7.589, 8.148, 17.994], [3.118, 3.437, 14.629], [5.858, 6.866, 17.849], [7.493, 7.103, 21.988], [3.992, 5.729, 23.459], [0.546, 4.414, 15.958], [4.078, 2.848, 18.158], [2.244, 9.686, 23.093], [3.995, 8.537, 23.519], [9.242, 0.439, 21.509], [5.911, 0.261, 19.376], [7.524, 1.625, 19.908], [9.03, 4.151, 17.702], [0.516, 6.816, 19.854], [5.124, 9.49, 18.02], [7.55, 2.938, 18.279], [3.994, 0.479, 23.463], [2.244, 8.22, 21.701], [7.321, 9.289, 16.378], [5.745, 5.696, 21.507], [2.228, 5.374, 19.383], [3.994, 1.854, 21.992], [9.244, 2.964, 21.703], [5.744, 4.438, 23.088], [7.491, 3.289, 23.518], [3.992, 7.105, 21.99], [0.313, 3.078, 17.494], [7.493, 8.537, 23.515], [3.959, 7.81, 17.844], [2.567, 4.049, 17.614], [0.495, 3.286, 23.518], [7.512, 6.843, 19.835], [5.745, 9.688, 23.092], [9.246, 8.216, 21.7], [0.491, 5.727, 23.468], [9.29, 0.28, 19.436], [3.981, 6.88, 19.722], [9.247, 5.688, 21.507], [2.038, 0.385, 19.398], [2.238, 5.693, 21.509], [3.994, 3.288, 23.518], [0.516, 4.311, 19.24], [0.596, 8.205, 18.157], [0.493, 7.099, 21.993], [0.167, 1.866, 15.699], [5.789, 5.486, 19.39], [9.378, 9.389, 17.926], [0.494, 8.536, 23.52], [7.493, 5.73, 23.46], [3.257, 8.802, 12.559], [2.244, 4.437, 23.091], [7.493, 1.852, 21.994], [9.272, 6.93, 17.859], [5.775, 3.96, 17.894], [0.494, 1.851, 21.992], [5.744, 2.971, 21.698], [2.073, 6.633, 17.778], [1.878, 1.551, 17.765], [0.418, 1.592, 19.906], [5.746, 0.445, 21.511], [9.244, 4.436, 23.092], [0.492, 0.476, 23.464], [9.194, 1.589, 17.845], [4.008, 4.323, 19.71], [9.994, 3.663, 14.216], [3.546, 10.142, 15.113], [7.484, 9.553, 19.498], [2.336, 8.45, 14.65], [4.193, 1.822, 16.507], [4.013, 1.356, 19.679], [9.461, -0.117, 16.0], [9.507, 9.447, 14.09], [8.337, 7.047, 11.736], [2.368, 1.4, 15.512], [9.934, 5.697, 12.683], [5.344, 8.695, 11.531], [5.436, 2.235, 14.103], [3.63, 7.286, 15.901], [7.52, 4.339, 19.727], [5.532, 0.12, 15.978], [6.301, 1.347, 17.754], [2.492, 5.295, 15.74], [0.845, 9.01, 16.23]]}, "run_times": ["melt and quench of 2 cells with the learned potential PET-MAD, 64 runs (164 atoms): 2,638 to 8,267 s each on 4 vCPUs (AMD EPYC, Intel Xeon).", "r²SCAN relaxation, 128 runs (164 atoms): 107 to 719 s each on 16 vCPUs (AMD EPYC, Intel Xeon).", "HSE06 single point, 4 runs (164 atoms): 399 to 619 s each on 16 vCPUs (AMD EPYC, Intel Xeon)."]}